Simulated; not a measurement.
{"material": "amorphous Hf₂Nb₂O₉ on GaN", "family": "amorphous insulators on GaN and silicon carbide", "design": {"channel": "GaN", "host": "Hf", "guest": "Nb", "share": 0.5, "nitrogen": 0}, "what": "one periodic stack of amorphous Hf₂Nb₂O₉ and GaN(0001), with two interfaces", "formula": "Ga120Hf16Nb16H18N120O81", "method": "Quenched from the melt with the learned potential PET-MAD, and partly relaxed in r²SCAN with the channel's inner planes held. The barriers use this stack's line-up, HSE06 edges for the channel, and dielectric-dependent PBE0 edges for the vibrating glass. The channel is two mirrored halves, whose backs are capped with hydrogen and face each other across a gap.", "check_against_measurements": {"summary": "Barriers for holes were compared with 18 photoemission values from three groups, mostly of simple oxides on GaN. A change of insulator within one group's values was 0.63 eV off, against 1.03 eV for predicting no change, but among the metal oxides alone it was hardly better than predicting no change. Barriers for electrons failed the same check (1.6 eV off, no better than no change), and oxynitrides, the interface's own dipole and the other properties are unchecked.", "properties": {"barrier for holes": {"bar": "missed, with an error in a change of 0.63 eV, where 0.5 was allowed and predicting no change gives 1.03", "least_change_taken_as_resolved": "0.65 eV"}}, "failed": {"barrier for electrons": "an error in a change of 1.63 eV, against a bar of 0.50 and 1.60 for predicting no change"}}, "known_limit": "Against 12 measured cases on GaN and SiC, ten of this method's conduction edges were within about 0.8 eV, as often high as low. MgO's was about 3 eV too low, and that of an oxide of Al and Ti 1.5 eV too high. So a change in the barrier for electrons between insulators was no better than predicting none.", "caveats": ["By our own rule, a cell is partly crystallised if its cations' strongest Bragg peak is over half a perfect crystal's. Glassy ones have 0.15 to 0.4 of it, and some lie between.", "The hybrid's gaps of these glasses can miss those of real films by about 2 eV either way. Silica's is 9.9 eV against a measured 8.9 (Afanas'ev and Stesmans, 2000), and MgO's barriers on GaN are 2.3 eV for holes and 0.1 for electrons, against a measured 1.2 and 2.8 (Supardan and colleagues, 2019)."], "against_photoemission": "This very pair wasn't compared. In the check's HfO₂ on GaN, the barrier for holes is 0.31 eV above the median of 2 series of measurements (whose values span 1.3 eV). This design may miss by another amount.", "quench_ps": 13.8, "partly_crystallised": false, "strongest_bragg_peak_of_the_cations": 0.361, "barriers_ev": {"electrons": 0.944, "holes": 1.385}, "r2scan_gap_at_one_k_point_ev": 2.4, "largest_force_left_ev_angstrom": 0.105, "structure_from_learned_potential": {"lattice_angstrom": [[9.567, 5.524, 0.0], [-9.567, 5.524, 0.0], [0.0, 0.0, 47.052]], "sites_fractional": [["Ga", 0.0008, 0.5004, 0.5976], ["Ga", 0.1712, 0.8333, 0.5956], ["Ga", 0.0012, 0.003, 0.5969], ["Ga", 0.1617, 0.333, 0.5984], ["Ga", 0.3365, 0.6663, 0.5952], ["Ga", 0.3327, 0.1696, 0.5957], ["Ga", 0.499, 0.5008, 0.5966], ["Ga", 0.6688, 0.8402, 0.5936], ["Ga", 0.4997, 0.0005, 0.5964], ["Ga", 0.6634, 0.3312, 0.5945], ["Ga", 0.8316, 0.6696, 0.596], ["Ga", 0.8316, 0.1666, 0.5983], ["N", 0.1672, 0.6644, 0.5825], ["N", 0.335, 0.0039, 0.5828], ["N", 0.1657, 0.169, 0.5832], ["N", 0.3297, 0.4963, 0.5833], ["N", 0.4998, 0.8352, 0.5817], ["N", 0.4985, 0.3356, 0.5818], ["N", 0.6646, 0.6686, 0.5824], ["N", 0.839, 0.0069, 0.5818], ["N", 0.6667, 0.1649, 0.5826], ["N", 0.8328, 0.5021, 0.584], ["N", 0.0031, 0.8351, 0.5836], ["N", 0.9969, 0.3323, 0.5833], ["Ga", 0.1664, 0.6657, 0.5412], ["Ga", 0.334, 0.0009, 0.5412], ["Ga", 0.1663, 0.1673, 0.5416], ["Ga", 0.3323, 0.4987, 0.5416], ["Ga", 0.4997, 0.8337, 0.5406], ["Ga", 0.4994, 0.3337, 0.5408], ["Ga", 0.666, 0.6664, 0.541], ["Ga", 0.8351, 0.0022, 0.5409], ["Ga", 0.6673, 0.1658, 0.5412], ["Ga", 0.8339, 0.5004, 0.5416], ["Ga", 0.0007, 0.8341, 0.5415], ["Ga", 0.9996, 0.3327, 0.5419], ["N", 0.0, 0.5, 0.5275], ["N", 0.1667, 0.8333, 0.5275], ["N", 0.0, 0.0, 0.5275], ["N", 0.1667, 0.3333, 0.5275], ["N", 0.3333, 0.6667, 0.5275], ["N", 0.3333, 0.1667, 0.5275], ["N", 0.5, 0.5, 0.5275], ["N", 0.6667, 0.8333, 0.5275], ["N", 0.5, 0.0, 0.5275], ["N", 0.6667, 0.3333, 0.5275], ["N", 0.8333, 0.6667, 0.5275], ["N", 0.8333, 0.1667, 0.5275], ["Ga", 0.0, 0.5, 0.4859], ["Ga", 0.1667, 0.8333, 0.4859], ["Ga", 0.0, 0.0, 0.4859], ["Ga", 0.1667, 0.3333, 0.4859], ["Ga", 0.3333, 0.6667, 0.4859], ["Ga", 0.3333, 0.1667, 0.4859], ["Ga", 0.5, 0.5, 0.4859], ["Ga", 0.6667, 0.8333, 0.4859], ["Ga", 0.5, 0.0, 0.4859], ["Ga", 0.6667, 0.3333, 0.4859], ["Ga", 0.8333, 0.6667, 0.4859], ["Ga", 0.8333, 0.1667, 0.4859], ["N", 0.1667, 0.6667, 0.4723], ["N", 0.3333, 1.0, 0.4723], ["N", 0.1667, 0.1667, 0.4723], ["N", 0.3333, 0.5, 0.4723], ["N", 0.5, 0.8333, 0.4723], ["N", 0.5, 0.3333, 0.4723], ["N", 0.6667, 0.6667, 0.4723], ["N", 0.8333, 1.0, 0.4723], ["N", 0.6667, 0.1667, 0.4723], ["N", 0.8333, 0.5, 0.4723], ["N", 0.0, 0.8333, 0.4723], ["N", 1.0, 0.3333, 0.4723], ["Ga", 0.1667, 0.6667, 0.4307], ["Ga", 0.3333, 1.0, 0.4307], ["Ga", 0.1667, 0.1667, 0.4307], ["Ga", 0.3333, 0.5, 0.4307], ["Ga", 0.5, 0.8333, 0.4307], ["Ga", 0.5, 0.3333, 0.4307], ["Ga", 0.6667, 0.6667, 0.4307], ["Ga", 0.8333, 1.0, 0.4307], ["Ga", 0.6667, 0.1667, 0.4307], ["Ga", 0.8333, 0.5, 0.4307], ["Ga", 0.0, 0.8333, 0.4307], ["Ga", 1.0, 0.3333, 0.4307], ["N", 0.0, 0.5, 0.4171], ["N", 0.1667, 0.8333, 0.4171], ["N", 0.0, 0.0, 0.4171], ["N", 0.1667, 0.3333, 0.4171], ["N", 0.3333, 0.6667, 0.4171], ["N", 0.3333, 0.1667, 0.4171], ["N", 0.5, 0.5, 0.4171], ["N", 0.6667, 0.8333, 0.4171], ["N", 0.5, 0.0, 0.4171], ["N", 0.6667, 0.3333, 0.4171], ["N", 0.8333, 0.6667, 0.4171], ["N", 0.8333, 0.1667, 0.4171], ["Ga", 0.0, 0.5, 0.3755], ["Ga", 0.1667, 0.8333, 0.3755], ["Ga", 0.0, 0.0, 0.3755], ["Ga", 0.1667, 0.3333, 0.3755], ["Ga", 0.3333, 0.6667, 0.3755], ["Ga", 0.3333, 0.1667, 0.3755], ["Ga", 0.5, 0.5, 0.3755], ["Ga", 0.6667, 0.8333, 0.3755], ["Ga", 0.5, 0.0, 0.3755], ["Ga", 0.6667, 0.3333, 0.3755], ["Ga", 0.8333, 0.6667, 0.3755], ["Ga", 0.8333, 0.1667, 0.3755], ["N", 0.1667, 0.6667, 0.3619], ["N", 0.3333, 1.0, 0.3619], ["N", 0.1667, 0.1667, 0.3619], ["N", 0.3333, 0.5, 0.3619], ["N", 0.5, 0.8333, 0.3619], ["N", 0.5, 0.3333, 0.3619], ["N", 0.6667, 0.6667, 0.3619], ["N", 0.8333, 1.0, 0.3619], ["N", 0.6667, 0.1667, 0.3619], ["N", 0.8333, 0.5, 0.3619], ["N", 0.0, 0.8333, 0.3619], ["N", 1.0, 0.3333, 0.3619], ["H", 0.3333, 1.0, 0.3402], ["H", 0.1667, 0.1667, 0.3402], ["H", 0.3333, 0.5, 0.3402], ["H", 0.5, 0.8333, 0.3402], ["H", 0.6667, 0.6667, 0.3402], ["H", 0.6667, 0.1667, 0.3402], ["H", 0.8333, 0.5, 0.3402], ["H", 0.0, 0.8333, 0.3402], ["H", 1.0, 0.3333, 0.3402], ["Ga", 0.9956, 0.4985, 0.0011], ["Ga", 0.1672, 0.8319, 0.0005], ["Ga", 0.0024, 0.0031, 0.9997], ["Ga", 0.1634, 0.3352, 0.9998], ["Ga", 0.3293, 0.6615, 0.9984], ["Ga", 0.3339, 0.1638, 0.0035], ["Ga", 0.4978, 0.4943, 0.9985], ["Ga", 0.667, 0.8318, 0.9991], ["Ga", 0.4953, 0.9945, 0.9993], ["Ga", 0.6655, 0.3331, 0.0028], ["Ga", 0.8335, 0.6706, 0.9985], ["Ga", 0.8289, 0.1676, 0.9993], ["N", 0.1649, 0.6636, 0.0133], ["N", 0.3331, 0.9954, 0.0152], ["N", 0.1668, 0.1697, 0.0138], ["N", 0.3329, 0.499, 0.0127], ["N", 0.4979, 0.8278, 0.0126], ["N", 0.4993, 0.3322, 0.0153], ["N", 0.6633, 0.6635, 0.0127], ["N", 0.8336, 0.0014, 0.0128], ["N", 0.6613, 0.1614, 0.0136], ["N", 0.8315, 0.5041, 0.0141], ["N", 0.0014, 0.836, 0.0134], ["N", 0.9955, 0.3322, 0.0143], ["Ga", 0.167, 0.6664, 0.0549], ["Ga", 0.3337, 0.9989, 0.0558], ["Ga", 0.1661, 0.1672, 0.0552], ["Ga", 0.3337, 0.5002, 0.0545], ["Ga", 0.4998, 0.8322, 0.0544], ["Ga", 0.5001, 0.334, 0.0559], ["Ga", 0.6662, 0.666, 0.0543], ["Ga", 0.8335, 0.0003, 0.0545], ["Ga", 0.6658, 0.1651, 0.0551], ["Ga", 0.8335, 0.5015, 0.0553], ["Ga", 0.0002, 0.8337, 0.0548], ["Ga", 0.9993, 0.3329, 0.0552], ["N", 0.0, 0.5, 0.0688], ["N", 0.1667, 0.8333, 0.0688], ["N", 0.0, 0.0, 0.0688], ["N", 0.1667, 0.3333, 0.0688], ["N", 0.3333, 0.6667, 0.0688], ["N", 0.3333, 0.1667, 0.0688], ["N", 0.5, 0.5, 0.0688], ["N", 0.6667, 0.8333, 0.0688], ["N", 0.5, 0.0, 0.0688], ["N", 0.6667, 0.3333, 0.0688], ["N", 0.8333, 0.6667, 0.0688], ["N", 0.8333, 0.1667, 0.0688], ["Ga", 0.0, 0.5, 0.1104], ["Ga", 0.1667, 0.8333, 0.1104], ["Ga", 0.0, 0.0, 0.1104], ["Ga", 0.1667, 0.3333, 0.1104], ["Ga", 0.3333, 0.6667, 0.1104], ["Ga", 0.3333, 0.1667, 0.1104], ["Ga", 0.5, 0.5, 0.1104], ["Ga", 0.6667, 0.8333, 0.1104], ["Ga", 0.5, 0.0, 0.1104], ["Ga", 0.6667, 0.3333, 0.1104], ["Ga", 0.8333, 0.6667, 0.1104], ["Ga", 0.8333, 0.1667, 0.1104], ["N", 0.1667, 0.6667, 0.124], ["N", 0.3333, 1.0, 0.124], ["N", 0.1667, 0.1667, 0.124], ["N", 0.3333, 0.5, 0.124], ["N", 0.5, 0.8333, 0.124], ["N", 0.5, 0.3333, 0.124], ["N", 0.6667, 0.6667, 0.124], ["N", 0.8333, 1.0, 0.124], ["N", 0.6667, 0.1667, 0.124], ["N", 0.8333, 0.5, 0.124], ["N", 0.0, 0.8333, 0.124], ["N", 1.0, 0.3333, 0.124], ["Ga", 0.1667, 0.6667, 0.1656], ["Ga", 0.3333, 1.0, 0.1656], ["Ga", 0.1667, 0.1667, 0.1656], ["Ga", 0.3333, 0.5, 0.1656], ["Ga", 0.5, 0.8333, 0.1656], ["Ga", 0.5, 0.3333, 0.1656], ["Ga", 0.6667, 0.6667, 0.1656], ["Ga", 0.8333, 1.0, 0.1656], ["Ga", 0.6667, 0.1667, 0.1656], ["Ga", 0.8333, 0.5, 0.1656], ["Ga", 0.0, 0.8333, 0.1656], ["Ga", 1.0, 0.3333, 0.1656], ["N", 0.0, 0.5, 0.1792], ["N", 0.1667, 0.8333, 0.1792], ["N", 0.0, 0.0, 0.1792], ["N", 0.1667, 0.3333, 0.1792], ["N", 0.3333, 0.6667, 0.1792], ["N", 0.3333, 0.1667, 0.1792], ["N", 0.5, 0.5, 0.1792], ["N", 0.6667, 0.8333, 0.1792], ["N", 0.5, 0.0, 0.1792], ["N", 0.6667, 0.3333, 0.1792], ["N", 0.8333, 0.6667, 0.1792], ["N", 0.8333, 0.1667, 0.1792], ["Ga", 0.0, 0.5, 0.2208], ["Ga", 0.1667, 0.8333, 0.2208], ["Ga", 0.0, 0.0, 0.2208], ["Ga", 0.1667, 0.3333, 0.2208], ["Ga", 0.3333, 0.6667, 0.2208], ["Ga", 0.3333, 0.1667, 0.2208], ["Ga", 0.5, 0.5, 0.2208], ["Ga", 0.6667, 0.8333, 0.2208], ["Ga", 0.5, 0.0, 0.2208], ["Ga", 0.6667, 0.3333, 0.2208], ["Ga", 0.8333, 0.6667, 0.2208], ["Ga", 0.8333, 0.1667, 0.2208], ["N", 0.1667, 0.6667, 0.2344], ["N", 0.3333, 1.0, 0.2344], ["N", 0.1667, 0.1667, 0.2344], ["N", 0.3333, 0.5, 0.2344], ["N", 0.5, 0.8333, 0.2344], ["N", 0.5, 0.3333, 0.2344], ["N", 0.6667, 0.6667, 0.2344], ["N", 0.8333, 1.0, 0.2344], ["N", 0.6667, 0.1667, 0.2344], ["N", 0.8333, 0.5, 0.2344], ["N", 0.0, 0.8333, 0.2344], ["N", 1.0, 0.3333, 0.2344], ["H", 0.3333, 1.0, 0.2561], ["H", 0.1667, 0.1667, 0.2561], ["H", 0.3333, 0.5, 0.2561], ["H", 0.5, 0.8333, 0.2561], ["H", 0.6667, 0.6667, 0.2561], ["H", 0.6667, 0.1667, 0.2561], ["H", 0.8333, 0.5, 0.2561], ["H", 0.0, 0.8333, 0.2561], ["H", 1.0, 0.3333, 0.2561], ["O", 0.7417, 0.0263, 0.6962], ["Nb", 0.2335, 0.3463, 0.7564], ["O", 0.8183, 0.1799, 0.6385], ["Nb", 0.8092, 0.8386, 0.6547], ["O", 0.3798, 0.2201, 0.8602], ["Hf", 0.6443, 0.0967, 0.6676], ["O", 0.6952, 0.8433, 0.9603], ["O", 0.5036, 0.1626, 0.6808], ["O", 0.5736, 0.5876, 0.8598], ["O", 0.4629, 0.7929, 0.9092], ["O", 0.2191, 0.8237, 0.6329], ["O", 0.133, 0.3128, 0.6381], ["Nb", 0.5691, 0.9593, 0.831], ["O", 0.7644, 0.658, 0.7703], ["O", 0.4978, 0.492, 0.6356], ["O", 0.2771, 0.9123, 0.9116], ["Nb", 0.8246, 0.3739, 0.9367], ["Nb", 0.4952, 0.2949, 0.6595], ["O", 0.9599, 0.3416, 0.9171], ["O", 0.4099, 0.3558, 0.7521], ["O", 0.4833, 0.4493, 0.9609], ["O", 0.714, 0.8958, 0.6311], ["O", 0.0259, 0.0296, 0.9595], ["O", 0.1974, 0.367, 0.7949], ["O", 0.5758, 0.9427, 0.757], ["O", 0.6271, 0.7467, 0.6754], ["O", 0.8293, 0.1885, 0.9602], ["O", 0.5976, 0.8329, 0.8019], ["Hf", 0.4901, 0.2999, 0.9402], ["O", 0.3948, 0.8841, 0.8107], ["O", 0.2053, 0.7858, 0.6874], ["O", 0.3867, 0.7414, 0.7362], ["O", 0.8627, 0.1451, 0.7516], ["O", 0.8467, 0.7143, 0.9606], ["O", 0.3065, 0.1719, 0.9147], ["Hf", 0.3112, 0.3199, 0.8867], ["O", 0.683, 0.3834, 0.8596], ["O", 0.1772, 0.0223, 0.689], ["O", 0.1017, 0.7378, 0.7348], ["O", 0.0053, 0.4859, 0.6972], ["O", 0.4776, 0.6067, 0.7715], ["Hf", 0.0814, 0.747, 0.8913], ["O", 0.913, 0.9065, 0.6897], ["O", 0.1433, 0.2791, 0.9104], ["O", 0.3521, 0.5231, 0.9005], ["O", 0.1952, 0.8155, 0.8565], ["O", 0.1901, 0.8451, 0.9618], ["Nb", 0.5399, 0.2287, 0.8754], ["O", 0.3768, 0.6779, 0.6344], ["Nb", 0.9291, 0.8213, 0.7739], ["Nb", 0.5008, 0.6855, 0.878], ["Nb", 0.3401, 0.803, 0.6568], ["O", 0.0845, 0.5369, 0.8329], ["O", 0.1952, 0.4654, 0.7366], ["O", 0.6525, 0.4599, 0.677], ["O", 0.1349, 0.3446, 0.9615], ["O", 0.8864, 0.9479, 0.7902], ["O", 0.7252, 0.0949, 0.8097], ["Hf", 0.1825, 0.9956, 0.9381], ["O", 0.5212, 0.6021, 0.7147], ["O", 0.8635, 0.9967, 0.9151], ["O", 0.8245, 0.7054, 0.6347], ["O", 0.0084, 0.9094, 0.7387], ["Hf", 0.1798, 0.746, 0.8189], ["O", 0.3523, 0.3424, 0.679], ["O", 0.3659, 0.6384, 0.8469], ["O", 0.4978, 0.9778, 0.6358], ["O", 0.2036, 0.3536, 0.8536], ["O", 0.001, 0.0051, 0.6372], ["Hf", 0.4424, 0.5566, 0.6707], ["O", 0.4726, 0.9477, 0.9605], ["Hf", 0.5829, 0.8307, 0.7133], ["O", 0.6832, 0.7027, 0.906], ["O", 0.9587, 0.4889, 0.9623], ["Hf", 0.7212, 0.5599, 0.8818], ["Hf", 0.9243, 0.0547, 0.7192], ["O", 0.5443, 0.0789, 0.8558], ["Nb", 0.7503, 0.0067, 0.776], ["O", 0.9099, 0.6733, 0.8678], ["Hf", 0.1831, 0.4783, 0.9272], ["Nb", 0.4378, 0.7489, 0.7763], ["Nb", 0.3499, 0.8184, 0.9348], ["Hf", 0.1871, 0.6287, 0.7166], ["O", 0.9162, 0.6748, 0.6893], ["O", 0.3429, 0.1433, 0.9651], ["O", 0.3087, 0.6246, 0.6833], ["Nb", 0.0712, 0.8401, 0.7045], ["O", 0.3204, 0.1811, 0.6355], ["O", 0.6082, 0.2284, 0.9133], ["O", 0.258, 0.6399, 0.7926], ["O", 0.0124, 0.8567, 0.9149], ["O", 0.2998, 0.6434, 0.9581], ["O", 0.0538, 0.7953, 0.7971], ["Hf", 0.5842, 0.5347, 0.7464], ["Nb", 0.2148, 0.4813, 0.8278], ["O", 0.6644, 0.3289, 0.9634], ["O", 0.0277, 0.2041, 0.6874], ["Nb", 0.809, 0.4783, 0.6972], ["O", 0.7505, 0.8773, 0.7394], ["O", 0.5198, 0.3985, 0.9008], ["Nb", 0.8098, 0.8227, 0.9342], ["O", 0.1097, 0.1767, 0.7424], ["O", 0.6082, 0.8679, 0.8598], ["O", 0.0058, 0.4867, 0.636], ["O", 0.4885, 0.9063, 0.6856], ["O", 0.1579, 0.6373, 0.9122], ["Hf", 0.9721, 0.1698, 0.9361], ["O", 0.6128, 0.2873, 0.6319], ["Hf", 0.9771, 0.341, 0.6625], ["O", 0.8172, 0.5082, 0.9146], ["O", 0.7811, 0.2983, 0.6818], ["O", 0.7245, 0.4671, 0.7312], ["Hf", 0.1583, 0.164, 0.6628]]}, "structure_after_r2scan": {"lattice_angstrom": [[9.567, 5.524, 0.0], [-9.567, 5.524, 0.0], [0.0, 0.0, 47.052]], "sites_fractional": [["Ga", 0.0024, 0.4988, 0.5976], ["Ga", 0.1732, 0.8338, 0.5958], ["Ga", 0.0024, 0.0012, 0.5967], ["Ga", 0.1642, 0.3312, 0.5985], ["Ga", 0.3353, 0.6654, 0.5937], ["Ga", 0.3348, 0.1683, 0.5955], ["Ga", 0.5001, 0.4999, 0.5977], ["Ga", 0.67, 0.8388, 0.5945], ["Ga", 0.5021, 0.0001, 0.5959], ["Ga", 0.6653, 0.3311, 0.5943], ["Ga", 0.8336, 0.6684, 0.5959], ["Ga", 0.8342, 0.1662, 0.5981], ["N", 0.1665, 0.6642, 0.5822], ["N", 0.3375, 0.0033, 0.5824], ["N", 0.1675, 0.1674, 0.5831], ["N", 0.3316, 0.4953, 0.5833], ["N", 0.5023, 0.8348, 0.5815], ["N", 0.5, 0.3354, 0.582], ["N", 0.6659, 0.6676, 0.5829], ["N", 0.8393, 0.005, 0.5821], ["N", 0.6693, 0.1651, 0.5825], ["N", 0.8348, 0.5011, 0.5839], ["N", 0.0045, 0.8341, 0.5834], ["N", 0.9996, 0.3313, 0.5833], ["Ga", 0.166, 0.6659, 0.541], ["Ga", 0.3342, 0.0008, 0.541], ["Ga", 0.1665, 0.1672, 0.5416], ["Ga", 0.3327, 0.4981, 0.5416], ["Ga", 0.5006, 0.834, 0.5405], ["Ga", 0.4995, 0.3339, 0.541], ["Ga", 0.6659, 0.6663, 0.5413], ["Ga", 0.8349, 0.0019, 0.5411], ["Ga", 0.6675, 0.1659, 0.5412], ["Ga", 0.8343, 0.5005, 0.5416], ["Ga", 0.0009, 0.8339, 0.5415], ["Ga", 1.0, 0.3326, 0.5419], ["N", 0.0, 0.5, 0.5275], ["N", 0.1667, 0.8333, 0.5275], ["N", 0.0, 0.0, 0.5275], ["N", 0.1667, 0.3333, 0.5275], ["N", 0.3333, 0.6667, 0.5275], ["N", 0.3333, 0.1667, 0.5275], ["N", 0.5, 0.5, 0.5275], ["N", 0.6667, 0.8333, 0.5275], ["N", 0.5, 0.0, 0.5275], ["N", 0.6667, 0.3333, 0.5275], ["N", 0.8333, 0.6667, 0.5275], ["N", 0.8333, 0.1667, 0.5275], ["Ga", 0.0, 0.5, 0.4859], ["Ga", 0.1667, 0.8333, 0.4859], ["Ga", 0.0, 0.0, 0.4859], ["Ga", 0.1667, 0.3333, 0.4859], ["Ga", 0.3333, 0.6667, 0.4859], ["Ga", 0.3333, 0.1667, 0.4859], ["Ga", 0.5, 0.5, 0.4859], ["Ga", 0.6667, 0.8333, 0.4859], ["Ga", 0.5, 0.0, 0.4859], ["Ga", 0.6667, 0.3333, 0.4859], ["Ga", 0.8333, 0.6667, 0.4859], ["Ga", 0.8333, 0.1667, 0.4859], ["N", 0.1667, 0.6667, 0.4723], ["N", 0.3333, 1.0, 0.4723], ["N", 0.1667, 0.1667, 0.4723], ["N", 0.3333, 0.5, 0.4723], ["N", 0.5, 0.8333, 0.4723], ["N", 0.5, 0.3333, 0.4723], ["N", 0.6667, 0.6667, 0.4723], ["N", 0.8333, 1.0, 0.4723], ["N", 0.6667, 0.1667, 0.4723], ["N", 0.8333, 0.5, 0.4723], ["N", 0.0, 0.8333, 0.4723], ["N", 1.0, 0.3333, 0.4723], ["Ga", 0.1667, 0.6667, 0.4307], ["Ga", 0.3333, 1.0, 0.4307], ["Ga", 0.1667, 0.1667, 0.4307], ["Ga", 0.3333, 0.5, 0.4307], ["Ga", 0.5, 0.8333, 0.4307], ["Ga", 0.5, 0.3333, 0.4307], ["Ga", 0.6667, 0.6667, 0.4307], ["Ga", 0.8333, 1.0, 0.4307], ["Ga", 0.6667, 0.1667, 0.4307], ["Ga", 0.8333, 0.5, 0.4307], ["Ga", 0.0, 0.8333, 0.4307], ["Ga", 1.0, 0.3333, 0.4307], ["N", 0.0, 0.5, 0.4171], ["N", 0.1667, 0.8333, 0.4171], ["N", 0.0, 0.0, 0.4171], ["N", 0.1667, 0.3333, 0.4171], ["N", 0.3333, 0.6667, 0.4171], ["N", 0.3333, 0.1667, 0.4171], ["N", 0.5, 0.5, 0.4171], ["N", 0.6667, 0.8333, 0.4171], ["N", 0.5, 0.0, 0.4171], ["N", 0.6667, 0.3333, 0.4171], ["N", 0.8333, 0.6667, 0.4171], ["N", 0.8333, 0.1667, 0.4171], ["Ga", 0.0, 0.5, 0.3755], ["Ga", 0.1667, 0.8333, 0.3755], ["Ga", 0.0, 0.0, 0.3755], ["Ga", 0.1667, 0.3333, 0.3755], ["Ga", 0.3333, 0.6667, 0.3755], ["Ga", 0.3333, 0.1667, 0.3755], ["Ga", 0.5, 0.5, 0.3755], ["Ga", 0.6667, 0.8333, 0.3755], ["Ga", 0.5, 0.0, 0.3755], ["Ga", 0.6667, 0.3333, 0.3755], ["Ga", 0.8333, 0.6667, 0.3755], ["Ga", 0.8333, 0.1667, 0.3755], ["N", 0.1667, 0.6667, 0.3619], ["N", 0.3333, 1.0, 0.3619], ["N", 0.1667, 0.1667, 0.3619], ["N", 0.3333, 0.5, 0.3619], ["N", 0.5, 0.8333, 0.3619], ["N", 0.5, 0.3333, 0.3619], ["N", 0.6667, 0.6667, 0.3619], ["N", 0.8333, 1.0, 0.3619], ["N", 0.6667, 0.1667, 0.3619], ["N", 0.8333, 0.5, 0.3619], ["N", 0.0, 0.8333, 0.3619], ["N", 1.0, 0.3333, 0.3619], ["H", 0.3333, 1.0, 0.3402], ["H", 0.1667, 0.1667, 0.3402], ["H", 0.3333, 0.5, 0.3402], ["H", 0.5, 0.8333, 0.3402], ["H", 0.6667, 0.6667, 0.3402], ["H", 0.6667, 0.1667, 0.3402], ["H", 0.8333, 0.5, 0.3402], ["H", 0.0, 0.8333, 0.3402], ["H", 1.0, 0.3333, 0.3402], ["Ga", 0.9964, 0.5008, 0.0021], ["Ga", 0.1678, 0.8329, 0.0005], ["Ga", 0.002, 0.0044, 0.9999], ["Ga", 0.1636, 0.3366, 0.9995], ["Ga", 0.3294, 0.6628, 0.9981], ["Ga", 0.3341, 0.1646, 0.0033], ["Ga", 0.4986, 0.4953, 0.9982], ["Ga", 0.6669, 0.8328, 0.9991], ["Ga", 0.4956, 0.9955, 0.9995], ["Ga", 0.6628, 0.3313, 0.0027], ["Ga", 0.8333, 0.6721, 0.9983], ["Ga", 0.8291, 0.1685, 0.0], ["N", 0.1661, 0.6653, 0.0135], ["N", 0.3334, 0.9965, 0.0152], ["N", 0.1671, 0.1711, 0.0136], ["N", 0.3333, 0.5002, 0.0123], ["N", 0.4977, 0.8286, 0.0124], ["N", 0.4989, 0.3329, 0.0152], ["N", 0.6637, 0.6648, 0.0127], ["N", 0.8336, 0.0025, 0.0129], ["N", 0.6614, 0.1618, 0.0139], ["N", 0.8297, 0.5035, 0.0137], ["N", 0.0015, 0.8369, 0.0132], ["N", 0.9962, 0.3338, 0.0143], ["Ga", 0.1675, 0.6669, 0.0551], ["Ga", 0.3338, 0.9991, 0.0558], ["Ga", 0.1663, 0.1675, 0.0551], ["Ga", 0.3338, 0.5004, 0.0543], ["Ga", 0.4996, 0.8323, 0.0544], ["Ga", 0.5, 0.3341, 0.0559], ["Ga", 0.6661, 0.666, 0.0543], ["Ga", 0.8334, 0.0003, 0.0547], ["Ga", 0.6657, 0.1652, 0.0553], ["Ga", 0.8328, 0.5014, 0.0552], ["Ga", 0.0001, 0.8337, 0.0548], ["Ga", 0.9996, 0.3331, 0.0554], ["N", 0.0, 0.5, 0.0688], ["N", 0.1667, 0.8333, 0.0688], ["N", 0.0, 0.0, 0.0688], ["N", 0.1667, 0.3333, 0.0688], ["N", 0.3333, 0.6667, 0.0688], ["N", 0.3333, 0.1667, 0.0688], ["N", 0.5, 0.5, 0.0688], ["N", 0.6667, 0.8333, 0.0688], ["N", 0.5, 0.0, 0.0688], ["N", 0.6667, 0.3333, 0.0688], ["N", 0.8333, 0.6667, 0.0688], ["N", 0.8333, 0.1667, 0.0688], ["Ga", 0.0, 0.5, 0.1104], ["Ga", 0.1667, 0.8333, 0.1104], ["Ga", 0.0, 0.0, 0.1104], ["Ga", 0.1667, 0.3333, 0.1104], ["Ga", 0.3333, 0.6667, 0.1104], ["Ga", 0.3333, 0.1667, 0.1104], ["Ga", 0.5, 0.5, 0.1104], ["Ga", 0.6667, 0.8333, 0.1104], ["Ga", 0.5, 0.0, 0.1104], ["Ga", 0.6667, 0.3333, 0.1104], ["Ga", 0.8333, 0.6667, 0.1104], ["Ga", 0.8333, 0.1667, 0.1104], ["N", 0.1667, 0.6667, 0.124], ["N", 0.3333, 1.0, 0.124], ["N", 0.1667, 0.1667, 0.124], ["N", 0.3333, 0.5, 0.124], ["N", 0.5, 0.8333, 0.124], ["N", 0.5, 0.3333, 0.124], ["N", 0.6667, 0.6667, 0.124], ["N", 0.8333, 1.0, 0.124], ["N", 0.6667, 0.1667, 0.124], ["N", 0.8333, 0.5, 0.124], ["N", 0.0, 0.8333, 0.124], ["N", 1.0, 0.3333, 0.124], ["Ga", 0.1667, 0.6667, 0.1656], ["Ga", 0.3333, 1.0, 0.1656], ["Ga", 0.1667, 0.1667, 0.1656], ["Ga", 0.3333, 0.5, 0.1656], ["Ga", 0.5, 0.8333, 0.1656], ["Ga", 0.5, 0.3333, 0.1656], ["Ga", 0.6667, 0.6667, 0.1656], ["Ga", 0.8333, 1.0, 0.1656], ["Ga", 0.6667, 0.1667, 0.1656], ["Ga", 0.8333, 0.5, 0.1656], ["Ga", 0.0, 0.8333, 0.1656], ["Ga", 1.0, 0.3333, 0.1656], ["N", 0.0, 0.5, 0.1792], ["N", 0.1667, 0.8333, 0.1792], ["N", 0.0, 0.0, 0.1792], ["N", 0.1667, 0.3333, 0.1792], ["N", 0.3333, 0.6667, 0.1792], ["N", 0.3333, 0.1667, 0.1792], ["N", 0.5, 0.5, 0.1792], ["N", 0.6667, 0.8333, 0.1792], ["N", 0.5, 0.0, 0.1792], ["N", 0.6667, 0.3333, 0.1792], ["N", 0.8333, 0.6667, 0.1792], ["N", 0.8333, 0.1667, 0.1792], ["Ga", 0.0, 0.5, 0.2208], ["Ga", 0.1667, 0.8333, 0.2208], ["Ga", 0.0, 0.0, 0.2208], ["Ga", 0.1667, 0.3333, 0.2208], ["Ga", 0.3333, 0.6667, 0.2208], ["Ga", 0.3333, 0.1667, 0.2208], ["Ga", 0.5, 0.5, 0.2208], ["Ga", 0.6667, 0.8333, 0.2208], ["Ga", 0.5, 0.0, 0.2208], ["Ga", 0.6667, 0.3333, 0.2208], ["Ga", 0.8333, 0.6667, 0.2208], ["Ga", 0.8333, 0.1667, 0.2208], ["N", 0.1667, 0.6667, 0.2344], ["N", 0.3333, 1.0, 0.2344], ["N", 0.1667, 0.1667, 0.2344], ["N", 0.3333, 0.5, 0.2344], ["N", 0.5, 0.8333, 0.2344], ["N", 0.5, 0.3333, 0.2344], ["N", 0.6667, 0.6667, 0.2344], ["N", 0.8333, 1.0, 0.2344], ["N", 0.6667, 0.1667, 0.2344], ["N", 0.8333, 0.5, 0.2344], ["N", 0.0, 0.8333, 0.2344], ["N", 1.0, 0.3333, 0.2344], ["H", 0.3333, 1.0, 0.2561], ["H", 0.1667, 0.1667, 0.2561], ["H", 0.3333, 0.5, 0.2561], ["H", 0.5, 0.8333, 0.2561], ["H", 0.6667, 0.6667, 0.2561], ["H", 0.6667, 0.1667, 0.2561], ["H", 0.8333, 0.5, 0.2561], ["H", 0.0, 0.8333, 0.2561], ["H", 1.0, 0.3333, 0.2561], ["O", 0.7524, 0.0151, 0.6963], ["Nb", 0.2416, 0.3344, 0.7571], ["O", 0.8249, 0.1744, 0.6383], ["Nb", 0.8146, 0.831, 0.6552], ["O", 0.3557, 0.2062, 0.8605], ["Hf", 0.6548, 0.0845, 0.6677], ["O", 0.6952, 0.8469, 0.9603], ["O", 0.5095, 0.1459, 0.6804], ["O", 0.5735, 0.5932, 0.8596], ["O", 0.459, 0.7966, 0.9089], ["O", 0.2262, 0.8355, 0.6329], ["O", 0.1372, 0.3038, 0.638], ["Nb", 0.5723, 0.9618, 0.8291], ["O", 0.7712, 0.6504, 0.7727], ["O", 0.4985, 0.4884, 0.6367], ["O", 0.2773, 0.9204, 0.9116], ["Nb", 0.8275, 0.3778, 0.94], ["Nb", 0.4988, 0.279, 0.66], ["O", 0.9538, 0.3462, 0.9178], ["O", 0.4185, 0.3445, 0.7544], ["O", 0.4886, 0.4506, 0.9607], ["O", 0.7145, 0.8878, 0.6324], ["O", 0.0226, 0.0318, 0.9596], ["O", 0.201, 0.3617, 0.7946], ["O", 0.5865, 0.9318, 0.7548], ["O", 0.64, 0.7347, 0.6768], ["O", 0.8316, 0.1958, 0.9609], ["O", 0.6046, 0.8327, 0.8014], ["Hf", 0.4843, 0.2973, 0.939], ["O", 0.3993, 0.8796, 0.8081], ["O", 0.2121, 0.7678, 0.6858], ["O", 0.3952, 0.7298, 0.7359], ["O", 0.8706, 0.1403, 0.7506], ["O", 0.8437, 0.7142, 0.9602], ["O", 0.2864, 0.178, 0.9167], ["Hf", 0.2996, 0.3181, 0.8864], ["O", 0.669, 0.3829, 0.8589], ["O", 0.1858, 0.0085, 0.6883], ["O", 0.1207, 0.7296, 0.7337], ["O", 0.0128, 0.4736, 0.697], ["O", 0.4849, 0.5999, 0.7729], ["Hf", 0.0875, 0.7577, 0.8902], ["O", 0.9248, 0.9004, 0.6892], ["O", 0.1316, 0.2879, 0.9088], ["O", 0.3475, 0.5267, 0.8998], ["O", 0.1954, 0.8175, 0.8545], ["O", 0.1891, 0.8456, 0.9618], ["Nb", 0.523, 0.2215, 0.8731], ["O", 0.3635, 0.6779, 0.6324], ["Nb", 0.9323, 0.8186, 0.7738], ["Nb", 0.4978, 0.6869, 0.8777], ["Nb", 0.3477, 0.8055, 0.6551], ["O", 0.0832, 0.5383, 0.8311], ["O", 0.2089, 0.4514, 0.7353], ["O", 0.6492, 0.4466, 0.6791], ["O", 0.1355, 0.3478, 0.961], ["O", 0.895, 0.9486, 0.7904], ["O", 0.7293, 0.0947, 0.8077], ["Hf", 0.1778, 0.9964, 0.9386], ["O", 0.5391, 0.5941, 0.7175], ["O", 0.861, 0.9998, 0.9152], ["O", 0.8301, 0.6988, 0.6349], ["O", 0.0167, 0.8939, 0.7382], ["Hf", 0.1849, 0.745, 0.8172], ["O", 0.3567, 0.3222, 0.6803], ["O", 0.3626, 0.6368, 0.846], ["O", 0.5068, 0.9796, 0.6353], ["O", 0.1963, 0.3531, 0.8529], ["O", 0.0045, 0.9987, 0.6367], ["Hf", 0.4583, 0.5376, 0.675], ["O", 0.4743, 0.9527, 0.9606], ["Hf", 0.5938, 0.8227, 0.714], ["O", 0.6785, 0.7035, 0.9064], ["O", 0.9666, 0.5026, 0.963], ["Hf", 0.7113, 0.5533, 0.8827], ["Hf", 0.9359, 0.0471, 0.7192], ["O", 0.5382, 0.084, 0.8507], ["Nb", 0.7599, 0.0036, 0.7753], ["O", 0.905, 0.6629, 0.8711], ["Hf", 0.1787, 0.4842, 0.9268], ["Nb", 0.4437, 0.7417, 0.7761], ["Nb", 0.351, 0.8258, 0.935], ["Hf", 0.1998, 0.6142, 0.715], ["O", 0.9222, 0.6613, 0.69], ["O", 0.3431, 0.1424, 0.965], ["O", 0.3256, 0.6059, 0.6833], ["Nb", 0.0818, 0.8274, 0.7043], ["O", 0.3254, 0.1739, 0.6352], ["O", 0.5654, 0.1992, 0.9106], ["O", 0.2604, 0.6339, 0.7913], ["O", 0.0103, 0.86, 0.9147], ["O", 0.2989, 0.6487, 0.9577], ["O", 0.0593, 0.7945, 0.7959], ["Hf", 0.5938, 0.5229, 0.7494], ["Nb", 0.2123, 0.4799, 0.8267], ["O", 0.6552, 0.3132, 0.9632], ["O", 0.0364, 0.1954, 0.6874], ["Nb", 0.8122, 0.4655, 0.6978], ["O", 0.7667, 0.871, 0.7401], ["O", 0.5059, 0.3944, 0.8996], ["Nb", 0.8081, 0.8251, 0.9341], ["O", 0.1173, 0.1631, 0.7434], ["O", 0.6017, 0.8704, 0.8593], ["O", 0.008, 0.4787, 0.6359], ["O", 0.4995, 0.8927, 0.6847], ["O", 0.1537, 0.6425, 0.9116], ["Hf", 0.9715, 0.1737, 0.936], ["O", 0.621, 0.2906, 0.6319], ["Hf", 0.9859, 0.3351, 0.6623], ["O", 0.7813, 0.4836, 0.9171], ["O", 0.786, 0.2872, 0.6823], ["O", 0.7342, 0.4567, 0.7323], ["Hf", 0.1614, 0.1509, 0.6627]]}, "definitions": "The barrier for holes is the channel's valence edge less the insulator's, and that for electrons is the insulator's conduction edge less the channel's. By our own rule, the glass's valence edge passes over one filled level for every 20 anions, which in oxides usually puts it 0.2 to 0.7 eV under the highest, and with nitrogen can put it further. Its conduction edge passes over up to as many empty levels that are spread over fewer than ten atoms.", "run_times": ["r²SCAN and HSE06 on the channel's crystal (4 atoms): 11 s on 16 vCPUs (Intel Xeon).", "melt, quench and vibrations of the glass with PET-MAD, 6 runs (104 atoms): 812 to 905 s each on 4 vCPUs (Intel Xeon).", "r²SCAN relaxation of the glass in the DFT code, 6 runs (104 atoms): 256 to 833 s each on 16 vCPUs (AMD EPYC, Intel Xeon).", "levels of the glass in the DFT code, once with HSE06 and twice with dielectric-dependent PBE0, 6 runs (104 atoms): 394 to 778 s each on 16 vCPUs (AMD EPYC, Intel Xeon).", "melt and quench of the insulator on the channel with PET-MAD, 10 runs (281 atoms): 867 to 1,239 s each on 16 vCPUs (AMD EPYC, Intel Xeon).", "r²SCAN relaxation of the stack in the DFT code, 10 runs (371 atoms): 460 to 1,117 s each on 16 vCPUs (AMD EPYC, Intel Xeon)."]}